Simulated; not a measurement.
{"material": "amorphous Ta₈₃Al₁₇ oxide", "nominal_atomic_percent": {"Al": 5.11, "O": 69.97, "Ta": 24.92}, "how_its_cells_were_made": "The learned potential PET-MAD-S 1.6 cooled 6 melts of about 100 atoms (starting temperature 4300 to 4400 K) at 94 to 97 K/ps, with its pressure corrected to DFT's, to 45% of their starting temperature, and then to 300 K in a few ps. VASP, in r²SCAN+rVV10 without spin, then relaxed each glass's atoms and volume at 0 K. Springs kept the hot anions from pairing. So fast a quench leaves more disorder than a real glass has, and the composition may really crystallise or unmix.", "cell": "Number 4 of 6. One cell's values scatter about the glass's.", "atoms_in_the_cell": {"Al": 5, "O": 70, "Ta": 25}, "structure": {"method": "A learned potential's quench, last relaxed in r²SCAN+rVV10 by our DFT code.", "cubic_cell_side_angstrom": 10.986, "positions_angstrom": {"Al": [[7.32, 4.26, 4.54], [8.77, 0.18, 9.07], [6.38, 8.31, 4.03], [0.72, 6.75, 6.68], [4.88, 8.36, 10.19]], "O": [[7.06, 0.99, 1.82], [5.66, 2.69, 10.38], [5.62, 10.61, 6.4], [10.65, 2.25, 5.45], [1.14, 7.7, 0.15], [1.5, 0.89, 7.65], [5.65, 1.6, 4.34], [5.93, 10.17, 10.37], [9.4, 1.31, 7.92], [10.72, 6.55, 3.47], [6.15, 7.43, 10.92], [2.17, 3.29, 6.98], [5.7, 7.85, 5.58], [8.16, 3.55, 9.59], [7.89, 9.2, 1.49], [9.49, 9.14, 6.37], [8.73, 5.08, 3.95], [1.24, 0.26, 4.8], [10.57, 9.58, 1.17], [0.01, 1.84, 10.17], [4.35, 0.16, 8.55], [5.44, 8.5, 8.43], [6.63, 5.28, 5.76], [9.93, 3.81, 7.32], [0.35, 4.42, 2.34], [8.94, 10.87, 3.33], [0.19, 4.29, 10.33], [1.08, 8.2, 5.65], [6.12, 4.28, 3.29], [2.03, 9.63, 9.2], [3.96, 9.19, 0.54], [8.77, 8.21, 9.97], [8.39, 0.44, 10.8], [5.56, 7.26, 2.87], [1.35, 5.59, 5.45], [3.41, 1.23, 5.88], [8.09, 2.67, 4.41], [1.96, 9.37, 2.48], [4.15, 5.85, 7.0], [9.47, 6.14, 8.88], [7.32, 3.03, 6.98], [10.38, 10.34, 9.26], [7.97, 9.81, 8.24], [0.23, 7.92, 8.13], [1.64, 6.01, 8.09], [4.36, 1.11, 0.68], [3.35, 4.41, 9.72], [3.52, 5.23, 3.67], [1.95, 6.81, 2.53], [2.07, 2.9, 1.05], [2.74, 1.97, 9.61], [3.6, 0.26, 3.11], [10.4, 1.38, 1.63], [6.19, 5.17, 8.5], [4.41, 4.5, 1.07], [6.9, 1.04, 8.96], [8.09, 0.57, 5.69], [7.71, 5.94, 1.52], [7.65, 7.28, 7.46], [3.48, 9.42, 4.98], [3.52, 7.32, 9.62], [9.32, 3.77, 1.2], [9.97, 6.65, 6.29], [1.72, 0.13, 0.29], [10.83, 8.98, 3.62], [6.18, 10.11, 3.91], [9.86, 7.01, 1.22], [8.09, 7.93, 4.14], [1.87, 3.22, 4.12], [4.59, 3.05, 7.84]], "Ta": [[9.39, 5.34, 2.28], [8.97, 2.16, 6.39], [7.88, 7.64, 0.53], [1.71, 9.51, 4.43], [7.41, 0.91, 3.93], [6.49, 3.4, 8.63], [1.57, 5.26, 3.66], [1.75, 7.84, 9.43], [9.25, 10.79, 1.49], [6.36, 0.89, 0.0], [6.0, 6.57, 6.87], [9.76, 4.38, 9.05], [0.94, 0.34, 9.46], [3.66, 3.02, 0.08], [4.99, 5.49, 2.58], [3.39, 1.53, 7.86], [0.08, 2.97, 0.83], [1.5, 2.09, 5.47], [3.13, 10.59, 1.34], [0.44, 7.9, 1.99], [9.22, 8.06, 8.08], [4.61, 0.06, 4.73], [6.08, 10.24, 8.14], [3.04, 4.73, 7.92], [9.74, 7.99, 4.94]]}}, "density": {"method": "The volume that VASP's r²SCAN+rVV10 gave after the learned potential's quench.", "known_error": "It was 4% from the measured density (root mean square) in 45 oxide glasses and dense films.", "g_per_cm3": 7.24}, "thermal_conductivity": {"method": "Calculated by the harmonic theory of Allen and Feldman, in r²SCAN+rVV10 without spin, by our plane-wave PAW DFT code. That relaxed the cell's atoms again at its volume, to 0.003 eV/Å, and found its force constants by perturbation theory, at 500 eV and Γ. They were interpolated to 4×4×4 wavevectors, with the long-ranged forces of the Born charges. A mode's diffusivity sums its couplings to the others by the heat flux, and we gave that sum's delta function a Gaussian's standard deviation of 1.1 meV, which is four spacings of the lower half of the modes. The modes have Bose–Einstein statistics, and the structure is frozen at every temperature. Anharmonicity, the long free paths of sound waves, any electrons' heat and a film's interfaces are left out.", "known_error": "It usually reads low, and it failed its check on films. For about 55 bulk oxide glasses at room temperature, it gave a median 0.8 of the measured value, and 0.65 to 1.1 for eight in ten. About a quarter of those were measured as diffusivities, which we multiplied by our own heat capacities. For 19 oxide and nitride films the median was 0.8 too, but that range was 0.5 to 1.6, and it predicted the changes between one laboratory's films no better than assuming none. In–Zn and In–Ga–Zn oxides read 0.45 to 0.75, and no oxide of Hf or Zr could be checked. Other temperatures are nearly unchecked, and the cold values can be much lower still, as Si₃N₄'s was at 100 K.", "at_300_k_w_per_m_k": 0.691, "along_x_y_and_z_at_300_k_w_per_m_k": [0.718, 0.662, 0.695], "by_temperature_w_per_m_k": {"100 K": 0.356, "150 K": 0.48, "200 K": 0.572, "250 K": 0.64, "300 K": 0.691, "400 K": 0.76, "500 K": 0.801, "600 K": 0.827}}, "dielectric_response": {"method": "Perturbation theory in r²SCAN+rVV10 by our DFT code, on a shifted 2×2×2 mesh, with the ions' part from the harmonic modes at Γ. One soft mode can dominate that part in a cell.", "known_error": "These weren't themselves checked against measurements. In 356 oxide cells both constants were a median 2% above those of a method in VASP, whose static constant erred by about 25% against measured oxides. That one was 1.6 to 1.8 times too high for five of nine films with much La or Zr, and only 0.4 to 0.6 of the four highest measured constants, those of Nb₂O₅, SrTa₂O₆, LaLuO₃ and a bismuth borate.", "electronic_dielectric_constant": 4.1, "static_dielectric_constant": 17.4, "mean_born_charges_e": {"Al": 3.45, "O": -2.36, "Ta": 5.91}}, "run_times": ["r²SCAN+rVV10 relaxation, perturbation theory with a field and Allen–Feldman sums in our DFT code (100 atoms): 544 s on 16 vCPUs (AMD EPYC)."]}